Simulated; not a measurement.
{"formula": "YFeGa2", "space_group": "Cmmm", "property": "magnetocrystalline anisotropy and orbital moments", "method": {"name": "r²SCAN with spin–orbit coupling, in the projected form, by second variation, summed by tetrahedra", "program": "dft", "known_error": "On 20 ferromagnetic metals in our tests, given their measured structures and orders, it had the measured easy direction for 16 and the anisotropy constant within a factor of two for 10, but another order can reverse its sign. r²SCAN has no unique form for spins that can tilt. On 60 random magnets with small cells, in the DFT code but with smearing, older PAW data and coarser k-meshes, the spin–orbit part in its multicollinear form, which we trust less, differed from the projected form's by a median of 21%, and had the other sign for 6. In the projected form, second variation came within 10% of self-consistent runs for 56 of the 58 of those that had both."}, "notes": ["The anisotropy is for 0 K, and includes the dipolar energy. We haven't tested the orbital moments against measurements.", "An element's sites are numbered as they come in the structure.", "The remaining notes are on the crystal's structure and ground state.", "r²SCAN puts the magnetic metals Cr, Fe and Co too low in energy beside many of their compounds, so one that has been made can seem unstable, most of all where that element is among its competing phases.", "r²SCAN can give a metal moments that are too large, or that the real one lacks, and can choose the wrong order."], "values": {"anisotropy_constant_MJ_per_m3": 0.068, "anisotropy_energy_meV_per_magnetic_atom": 0.032, "easy_axis": "a", "hard_axis": "b", "direction_is_clear_of_the_k_point_error": true, "orbital_moments_μB": {"spins along a": {"Y": -0.004, "Fe": 0.061, "Ga1": -0.005, "Ga2": 0.002}, "spins along c": {"Y": -0.004, "Fe": 0.066, "Ga1": 0.002, "Ga2": -0.005}}}, "structure": {"cell": {"a": 4.116, "b": 17.557, "c": 4.138}, "sites": [["Y", "4i", 0, 0.3545, 0], ["Fe", "4j", 0, 0.0738, 0.5], ["Ga", "2a", 0, 0, 0], ["Ga", "2c", 0.5, 0, 0.5], ["Ga", "4j", 0, 0.2109, 0.5]], "relaxed_in": "r²SCAN", "starting_structure": "a calculated one from the Open Quantum Materials Database"}, "ground_state": {"method": "r²SCAN", "program": "dft", "energy_above_hull_meV_per_atom": 142, "magnetic_order": "antiferromagnetic"}, "notes_on_the_results": {"notes": ["In the calculated order, spins are parallel out to 6.39 Å, and opposed in all of the Fe–Fe pairs at 6.52 Å and in all at 7.72 Å. The real crystal's pattern can be another.", "Spin–orbit coupling is added to the collinear state by second variation. In r²SCAN the spin moments within atomic spheres are Y ±0.07, Fe ±2.42, Ga1 ±0.05, Ga2 ±0.04, Ga3 ±0.03 μB.", "The easiest direction is a. Spins along c cost 0.0317 meV per magnetic atom more, and along b, the hardest, 0.1858. The barrier between the first two is K = 0.068 MJ/m³, to within about 0.016 from the k-points and how they are summed.", "In meV per magnetic atom, the energy along c less that along a is made of +0.0308 from spin–orbit coupling in second variation with smearing, +0.0001 from removing the smearing and +0.0008 from the dipolar fields between the atoms (without a sample's shape). Half the change in each element's spin–orbit energy is Y −0.0030, Fe −0.0043, Ga +0.0335. That splits what two elements cause together equally between them, and would add up to the first part if second order were exact.", "Orbital moments are means over a site's atoms, projected on orthogonalised (Löwdin) atomic orbitals, in second variation, and positive where parallel to the atom's spin.", "The dipolar part is summed over the spin density of the run without spin–orbit coupling. It leaves out each atom's field on itself, taking an atom to be all the points that lie nearest to it. With touching spheres as the atoms, it would be +0.0011 meV per magnetic atom, in place of +0.0008.", "In its projected form, r²SCAN sees the spin density only along the direction that is being tested, so a tilt of the spins away from that direction has no exchange field.", "The finest k-mesh has 1,344 points. The directions' energies are summed on it by tetrahedra, which have no smearing but converge more slowly with the k-mesh. The density, the spin and orbital moments and the elements' shares have a Gaussian smearing of 0.1 eV. The PAW data and the cutoff, of 561 eV, are the defaults of the DFT code."]}, "run_times": {"this_property": ["r²SCAN single point (16 atoms, 168 k-points, spin-polarised): 43 s on 8 vCPUs (Intel Xeon).", "NumPy and SciPy, dipolar sum over the spin density: 9 s on 8 vCPUs (Intel Xeon).", "r²SCAN single point with force-theorem magnetic anisotropy, continued from the converged state (16 atoms, 168 k-points, 1,344-point k-mesh for the non-self-consistent bands, spin-polarised): 11 min on 8 vCPUs (Intel Xeon).", "Together these used 93 vCPU-minutes."]}}